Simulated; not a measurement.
{"formula": "Li2IrO3", "space_group": "P-1", "property": "magnetic ground state among collinear orders", "method": {"name": "r²SCAN", "program": "dft", "known_error": "On insulators without a U in our tests, it told rightly whether a magnet has a net moment or is an antiferromagnet in 124 of 135, missed measured ordered moments by 0.4 μB on average, and gave an order to 9 of 22 that really have none. Its competing phases and elements may have used any of our builds. Put on one zero, their energies agreed within 0.13 meV per atom in nine of ten, but about one magnetic run in fifty ended in another state."}, "notes": ["The values leave out spin–orbit coupling."], "caution": "Some of these results are doubtful; see the notes after them.", "values": {"magnetic_order": "none", "kind_of_order_is_decided_in_this_method": true, "net_moment_μB_per_formula_unit": 0.0}, "structure": {"cell": {"a": 4.952, "b": 4.963, "c": 5.068, "alpha": 81.32, "beta": 71.82, "gamma": 64.43}, "sites": [["Li", "1a", 0, 0, 0], ["Li", "1f", 0.5, 0, 0.5], ["Li", "2i", 0.1515, 0.6838, 0.5028], ["Ir", "2i", 0.3464, 0.346, 0.998], ["O", "2i", 0.0729, 0.3467, 0.7792], ["O", "2i", 0.2692, 0.0051, 0.2212], ["O", "2i", 0.4084, 0.6799, 0.74]], "relaxed_in": "r²SCAN", "starting_structure": "a calculated one from the Open Quantum Materials Database"}, "ground_state": {"method": "r²SCAN", "program": "dft", "energy_above_hull_meV_per_atom": 0}, "notes_on_the_results": {"notes": ["The crystal's relaxation began in space group C2/m with 12 atoms in the primitive cell, and didn't keep that symmetry.", "No moments survive from a start with parallel spins.", "In our tests on compounds of Rh, Ir, Pd, Pt or Au with oxygen or a halogen, so narrow a gap in r²SCAN was typically 45 to 65% narrower than HSE06's, which may itself be too wide."]}}